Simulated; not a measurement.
{"formula": "Rb3Cd2Br7", "space_group": "I4/mmm", "property": "Bader charges", "method": {"name": "r²SCAN+rVV10, with Bader's analysis of the density", "program": "our DFT code", "known_error": "In our tests on over 100 crystals, our DFT code's and VASP's mean charges of an element differed by 0.01 e in the median, and by about 0.3 e at most, in perchlorates, where our DFT code's match a calculation with all the electrons."}, "notes": ["A Bader charge is not an oxidation state: in a salt it's usually smaller, and in an alloy it also counts how the atoms share the space.", "Our own script averages the atoms' charges, and gives any maximum of the density on a bond between two like atoms of a non-metal or metalloid to those atoms.", "The remaining notes are on the crystal's structure and ground state.", "The gap of a halide in r²SCAN+rVV10 is typically 25 to 35% too narrow, by our tests."], "structure": {"cell": {"a": 5.462, "c": 27.522}, "sites": [["Rb", "2a", 0, 0, 0], ["Rb", "4e", 0, 0, 0.1783], ["Cd", "4e", 0, 0, 0.3985], ["Br", "2b", 0, 0, 0.5], ["Br", "4e", 0, 0, 0.3009], ["Br", "8g", 0, 0.5, 0.0947]], "relaxed_in": "r²SCAN+rVV10", "starting_structure": "a calculated one from the Alexandria database"}, "values": {"mean_charges_e": {"Rb": 0.87, "Cd": 1.09, "Br": -0.69}, "mean_basin_volumes_Å3": {"Rb": 30.3, "Cd": 16.4, "Br": 39.5}}, "ground_state": {"method": "r²SCAN+rVV10", "program": "our DFT code", "energy_above_hull_meV_per_atom": 33, "magnetic_order": "none"}, "notes_on_the_results": {"notes": ["The basins leave out 3% of the cell, where the density is under 0.001 electrons per bohr³."]}, "run_times": {"this_property": ["Our DFT code, r²SCAN+rVV10 single point with Bader charges (12 atoms, 100 k-points): 34 s on 4 vCPUs (Intel Xeon)."]}}